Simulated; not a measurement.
{"formula": "C16H12FeO2Se", "space_group": "P-1", "property": "relaxed structure and formation energy", "method": {"name": "r²SCAN+rVV10", "program": "dft", "known_error": "On molecular and organic crystals with hydrogen in our tests, none with a Hubbard U, it put 14 formation energies 0.1 eV per atom below their measured enthalpies, and made volumes 5% too small, on average. Its competing phases and elements may have used any of our builds. Put on one zero, their energies agreed within 0.13 meV per atom in nine of ten, but about one magnetic run in fifty ended in another state."}, "notes": ["The hull is built from a list of measured and predicted phases of these elements, in the same method. Most of those were relaxed by a learned potential and then loosely by DFT, which in a few left the potential's cell as it was.", "In our tests the cohesive energies of 22 transition metals missed by 0.4 eV per atom on average, and a compound carries its elements' errors in proportion.", "The formation energy leaves out zero-point energy, which matters with so much hydrogen.", "The cohesive energy is relative to free atoms, and not to free molecules.", "An organic compound can lie far above the hull and still keep, since its bonds change only over high barriers.", "The groups are judged by their atoms' distances, and leave out bonds to metals.", "A label such as H1 counts that element's sites, in the structure's order.", "Our list of phases has no other structure of this formula, so none was compared."], "caution": "Some of these results are doubtful; see the notes after them.", "structure": {"cell": {"a": 6.418, "b": 8.739, "c": 12.94, "alpha": 105.72, "beta": 96.29, "gamma": 96.79}, "sites": [["Fe", "2i", 0.1962, 0.1492, 0.3442], ["H", "2i", 0.0144, 0.3585, 0.509], ["H", "2i", 0.0735, 0.1597, 0.0433], ["H", "2i", 0.0686, 0.2702, 0.948], ["H", "2i", 0.087, 0.4505, 0.3291], ["H", "2i", 0.1192, 0.6508, 0.8467], ["H", "2i", 0.188, 0.5315, 0.0957], ["H", "2i", 0.2229, 0.113, 0.9358], ["H", "2i", 0.3495, 0.2369, 0.5723], ["H", "2i", 0.3682, 0.7529, 0.5659], ["H", "2i", 0.4265, 0.8428, 0.957], ["H", "2i", 0.4677, 0.3789, 0.2836], ["H", "2i", 0.5072, 0.2764, 0.7918], ["C", "2i", 0.0278, 0.7622, 0.3129], ["C", "2i", 0.0748, 0.9123, 0.6988], ["C", "2i", 0.1158, 0.3379, 0.7458], ["C", "2i", 0.1547, 0.3499, 0.4702], ["C", "2i", 0.1711, 0.2122, 0.9934], ["C", "2i", 0.1919, 0.3959, 0.3745], ["C", "2i", 0.2643, 0.0431, 0.2211], ["C", "2i", 0.2717, 0.6112, 0.8582], ["C", "2i", 0.2906, 0.4495, 0.8103], ["C", "2i", 0.3331, 0.286, 0.5043], ["C", "2i", 0.3391, 0.4902, 0.109], ["C", "2i", 0.3574, 0.3293, 0.0617], ["C", "2i", 0.3947, 0.3604, 0.3514], ["C", "2i", 0.4451, 0.7191, 0.9203], ["C", "2i", 0.4816, 0.2906, 0.4307], ["C", "2i", 0.4895, 0.4007, 0.8278], ["O", "2i", 0.2541, 0.9495, 0.7278], ["O", "2i", 0.3057, 0.9701, 0.1399], ["Se", "2i", 0.233, 0.9138, 0.4038]], "relaxed_in": "r²SCAN+rVV10", "before_relaxation": {"source": "a measured one from the Crystallography Open Database", "space_group": "P-1", "cell": {"a": 6.719, "b": 8.624, "c": 13.679, "alpha": 105.95, "beta": 97.14, "gamma": 96.82}, "sites": [["Fe", "2i", 0.1922, 0.1394, 0.3429], ["H", "2i", 0.0539, 0.3525, 0.498], ["H", "2i", 0.0983, 0.1715, 0.0298], ["H", "2i", 0.1054, 0.2813, 0.9556], ["H", "2i", 0.1074, 0.4359, 0.3398], ["H", "2i", 0.1643, 0.6587, 0.8476], ["H", "2i", 0.2273, 0.5326, 0.1052], ["H", "2i", 0.2314, 0.1372, 0.9421], ["H", "2i", 0.3478, 0.2379, 0.5491], ["H", "2i", 0.4095, 0.7567, 0.5699], ["H", "2i", 0.444, 0.8273, 0.9579], ["H", "2i", 0.4481, 0.3645, 0.2984], ["H", "2i", 0.499, 0.2993, 0.7851], ["C", "2i", 0.014, 0.7477, 0.3116], ["C", "2i", 0.0712, 0.9181, 0.6981], ["C", "2i", 0.1276, 0.3466, 0.7414], ["C", "2i", 0.1663, 0.3414, 0.4647], ["C", "2i", 0.183, 0.2208, 0.9912], ["C", "2i", 0.196, 0.3882, 0.3761], ["C", "2i", 0.2568, 0.0308, 0.2234], ["C", "2i", 0.2856, 0.6189, 0.8576], ["C", "2i", 0.2991, 0.4591, 0.808], ["C", "2i", 0.3297, 0.278, 0.4926], ["C", "2i", 0.349, 0.4931, 0.1146], ["C", "2i", 0.3599, 0.3339, 0.0633], ["C", "2i", 0.3874, 0.348, 0.353], ["C", "2i", 0.455, 0.7206, 0.9228], ["C", "2i", 0.4663, 0.2806, 0.4262], ["C", "2i", 0.4863, 0.4052, 0.8209], ["O", "2i", 0.2422, 0.9517, 0.7247], ["O", "2i", 0.2952, 0.9626, 0.148], ["Se", "2i", 0.2208, 0.8999, 0.3983]]}}, "values": {"formation_energy_eV_per_atom": -0.035, "energy_above_hull_meV_per_atom": 271, "cohesive_energy_eV_per_atom": 5.18, "band_gap_eV": 1.65, "gap_is_direct": false, "least_direct_gap_eV": 1.67, "density_g_per_cm3": 1.8, "volume_Å3_per_atom": 10.72, "magnetic_order": "none", "covalent_groups_of_non_metals_per_formula_unit": {"C5H5": 1, "C9H7Se": 1, "CO": 2}, "dimensions_of_bonding": 0, "is_polar": false, "nearest_neighbours_Å": {"H–C": 1.08, "C–O": 1.15, "C–C": 1.22, "Fe–C": 1.74, "C–Se": 1.81}, "neighbours": {"Fe": "7 C (2 at 1.74 and 5 at 2.09 to 2.12 Å, the nearest two 94° apart) and 1 Se at 2.41 Å", "H1, H2, H3, H4, H5, H6, H7, H8, H9, H10, H11 and H12": "1 C at 1.08 to 1.10 Å", "C1": "1 C at 1.22 Å and 1 Se at 1.81 Å (C–C–Se 178°)", "C2 and C7": "1 O at 1.15 Å and 1 Fe at 1.74 Å (O–C–Fe 178°)", "C3": "2 C at 1.22 and 1.41 Å (177° apart)", "C4, C6, C10, C13 and C15": "1 H at 1.08 Å, 2 C at 1.41 to 1.44 Å (C–C–C 108°) and 1 Fe at 2.09 to 2.12 Å", "C5": "3 H (2 at 1.09 and 1 at 1.10 Å) and 1 C at 1.50 Å", "C8, C11, C14 and C16": "1 H at 1.08 to 1.09 Å and 2 C at 1.39 to 1.41 Å (C–C–C 120 to 121°)", "C9 and C12": "3 C at 1.40 to 1.50 Å", "O1 and O2": "1 C at 1.15 Å", "Se": "1 C at 1.81 Å and 1 Fe at 2.41 Å (C–Se–Fe 103°)"}, "lowest_mixture_of_other_formulas": [{"formula": "C", "share_of_atoms": 0.433}, {"formula": "CH4", "space_group": "I-43m", "share_of_atoms": 0.333, "formation_energy_eV_per_atom": -0.258, "structure_is_from": "the Materials Project"}, {"formula": "H2O", "space_group": "R-3", "share_of_atoms": 0.163, "formation_energy_eV_per_atom": -1.067, "structure_is_from": "the Materials Project"}, {"formula": "Fe4Se5", "space_group": "P4/n", "share_of_atoms": 0.056, "formation_energy_eV_per_atom": -0.396, "structure_is_from": "our own calculations"}, {"formula": "Fe3O4", "space_group": "Fd-3m", "share_of_atoms": 0.015, "formation_energy_eV_per_atom": -1.677, "structure_is_from": "the Materials Project"}], "energy_above_that_mixture_meV_per_atom": 271}, "measured": ["Measured at an unlisted temperature: a = 6.719 Å, b = 8.624 Å, c = 13.679 Å, α = 105.95°, β = 97.14° and γ = 96.82° (Caldwell et al., Organometallics, 2010; COD 4066898). The relaxed volume is 8.1% smaller. In the measured cell, the relaxed fractional coordinates put every atom but H within 0.17 Å of its measured place, and every H within 0.33 Å. A measured place of H is often rough, above all where it was found with X-rays, which hardly see H and put it too near the atom that it is bonded to. One C atom's nearest O in the measured crystal lies at 1.12 Å, and in the relaxed one those two lie 1.15 Å apart. One C atom's nearest C in the measured crystal lies at 1.19 Å, and in the relaxed one those two lie 1.22 Å apart. Either the calculation or the measurement may be at fault, since published coordinates are often much less sure than the cell."], "notes_on_the_results": {"notes": ["DFT reaches this structure both by itself and after a learned potential has taken the relaxation's first steps. No distortion of lower symmetry was looked for, except any that an order of spins or orbitals brings, so the crystal may be unstable against one.", "Its volume ends 8% smaller than in the measured structure from which it began. The calculation leaves out thermal and zero-point expansion.", "The strongest bonds, judged by their lengths, form separate FeH₁₂C₁₆O₂Se groups, and the shortest contact between those is H–H at 2.38 Å. Between atoms other than H it is O–O at 3.04 Å.", "The formation energy is relative to ferromagnetic bcc Fe, H₂ molecules, graphite, O₂ molecules and trigonal Se.", "No moments survive from a start with parallel spins.", "The band gap is indirect, from the zone-boundary point k = (0.5, 0, 0) to Γ. The least direct gap lies at a point near k = (0.24, 0.01, −0.57). Here k is in the reciprocal axes of the conventional cell.", "In our tests on crystals of molecules, so narrow a gap in r²SCAN+rVV10 was typically 40 to 50% narrower than HSE06's."]}, "run_times": {"relaxation_and_ground_state": ["The learned potential PET-OMat, first guess at the structure, which DFT may not use (64 atoms): 37 s on 4 vCPUs (Intel Xeon).", "r²SCAN+rVV10 single point, 2 runs (64 atoms, 18 k-points, spin-polarised): 21 to 27 s each on 16 vCPUs.", "r²SCAN+rVV10 relaxation, 5 runs (64 atoms): from 12 s (12 k-points, 2 steps) to 58 s (18 k-points, 16 steps) on 16 vCPUs (AMD EPYC), summing to 2.6 min.", "r²SCAN+rVV10 single point with band energies, 3 runs (64 atoms, 24 k-points): from 12 s (bands at 15 k-points) to 43 s (bands at 89 k-points) on 16 vCPUs, summing to 87 s.", "Together these used 80 vCPU-minutes."]}}